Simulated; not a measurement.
{"series": "Guests put into the same voids of amorphous Ta₅₀C₂₅N₂₅, in which only the guest changes", "guest": "Sn", "host": "amorphous Ta₅₀C₂₅N₂₅", "what": "One extra Sn atom, put in turn into each cell's roomiest void and the roomiest that lies 4.5 Å or more from that, and the lowest way that was found out of the place in which it comes to rest. That can be the site of a host atom, which it has pushed away. These are single hops, often uphill or with neighbours moving too, and not a path across the film.", "method": "Plane-wave PAW DFT in our DFT code, in neutral cells at the host's own lattice, with a Gaussian smearing of 0.1 eV and no vibrational terms. r²SCAN relaxed the atoms to about 0.025 eV/Å, and ran climbing-image elastic bands to 0.06, at the one k-point (¼, ¼, ¼) and without the program's default test that a top has only one unstable direction. Its energies are single points with a search for lower electronic states, on a shifted 2×2×2 mesh, with a smooth cutoff centred on 510 eV, and are extrapolated to no smearing. PBEsol and RPBE have the same structures, scaled to the host's volume in that functional, with no relaxation or search of their own, so a very low barrier can come out negative. They start from r²SCAN's state, or for a foreign guest from V to Ni afresh, with a moment on it.", "search": "The learned potential PET-MAD-S 1.6 let the guest fall, up to six times, to any lower state that it found within 2 Å or behind a barrier under 0.3 eV. It then pulled it in up to 16 directions until it rested in a well 2 Å or more away, and relaxed up to six of those paths. r²SCAN ran up to four of the lowest. From r²SCAN's start, another learned potential then made bands to up to 32 points around the guest, and r²SCAN ran up to three of the lowest. Where r²SCAN met a lower start, both searches proposed again from there, for up to six rounds in all. r²SCAN's lowest band from the last start that moves the guest 1.8 Å or more is given, with any that ends in a well preferred. In 3 of the voids a like guest's result pointed to a much lower path or site, so its path, or its whole structure with this guest in its place, was tried too, with more rounds from any lower start. ", "definitions": "The solution energy is the cell's with the guest, less the host's and that of an atom of the guest's element. Where the host relaxed to a lower state once the guest was taken out, that state is the reference (host_settled_by_eV). The barrier is the path's top over its start, and the top over the element is the sum of those two. Any settling of the glass along the path counts in its top and end. Where the guest's resting place includes the chief moves of a still lower state, which the same cell reached once a guest was taken out in another run, that one is the reference (host_settled_in_another_run_by_eV). An element's reference is its crystal, relaxed in each functional: white (β) Sn. A rate is (kT/h) exp(−barrier/kT), with that prefactor assumed, for a guest that is already at the start. It ignores the hop back, and so is no rate of diffusion. Neighbours lie within 0.45 Å of the sum of the two covalent radii. Charges and volumes are Bader's, and are null where the program warned of unstable basins at or beside the guest, and for Be, whose charges proved erratic. Moments are Hirshfeld's, and in a host that is otherwise no magnet a small one on the cell alone may be an artefact. atoms_near lists those within 3.6 Å of the guest, by their x, y and z from it in Å. band is at the one k-point, and gives each image's distance of the guest from its start in Å, and its energy in eV. Of the other bands, an unfinished one was usually stopped as too high, so its top is no saddle, and one to no well ends under 0.05 eV below its top. band's_warnings are the program's own codes. estimated_change_at_a_relaxed_volume_eV comes from the pressures and the bulk modulus, and isn't included in any value.", "lab_check": "This missed its check. It rests on three loose measurements of Cu's activation energy, with a mark of 25% on average. The last probably includes the energy of solution, and our mean top over the element is 58% under it. We found no value that we could use for amorphous Ta–N, Ta–Si–N, Ti–Si–N, W–N or a carbide. In 32 scored cases in metallic glasses the same barrier was on average 53% off, and too low in all. So these single hops' barriers and rates shouldn't be taken for those of long-range diffusion. No solution energy was checked.", "known_errors": "Sites differ, so in nitrides and carbides a case's mean solution energy has a standard error of about 0.24 eV (34% of its typical size), and its mean barrier one of 0.23 eV (18%). In other hosts those are 0.16 eV (26%) and 0.18 eV (16%). A missed path leaves a barrier too high, and a missed site leaves a solution energy too high and usually its barrier too low. A settling of the glass that no run exposed counts as binding, and leaves a solution energy too low. The later rounds of the search lowered the first round's top by over 0.1 eV in 161 of 791 voids. In 5% of hops the motion across the top is chiefly the host's, so the barrier of the guest's own step may differ. In 15 cases, a search twice as hard from another seed moved 90 solution energies by a mean of 0.24 eV (31% of their mean size): 22 down and 14 up by over 0.1 eV, and at worst by 2.0. It moved 88 barriers by a mean of 0.29 eV (22% of their mean size): 22 down and 24 up by over 0.1 eV, and at worst by 2.5. It moved those 15 cases' mean barriers by a mean of 0.16 eV (12% of their mean size). Going from the one k-point to the mesh moved 1309 barriers of voids and vacancies by a mean of 0.05 eV (5% of their mean size), and a 3×3×3 mesh then moved 16 voids' barriers by a mean of 0.02 eV (1% of their mean size). VASP's r²SCAN, on the same structures, differed from 23 barriers by a mean of 0.005 eV (0.5% of their mean size). The test of a top's order left 13 voids' barriers unchanged, 12 of them in metallic glasses. Three more, in trial cells of nitrides, gave no comparison, as the repeat found a lower start. No larger cell was tried.", "the_host": {"cells": "3 periodic cells with no surface, chosen from four or five for a low energy and no strong Bragg peak, though so small a cell can be partly ordered or demixed. Learned potentials quenched them from the melt (NEP89, under 1 GPa, at about 800 K/ps; PET-MAD-S 1.6 at about 400 K/ps), with springs to keep hot anions from pairing. The learned PET-MAD-S 1.6 annealed each briefly and kept whichever of 370 or more local disturbances, swaps of unlike atoms among them, lowered it, and r²SCAN relaxed it to about zero stress. Such a glass can still settle further, and a deposited film can be more porous, less pure or crystalline.", "atoms_in_a_cell": {"C": 28, "N": 28, "Ta": 56}, "in_r²SCAN_without_spin": {"density_g_cm3": 13.26, "one_cell's_rough_bulk_modulus_GPa": 240, "states_at_the_Fermi_level_per_eV_and_atom": 0.29, "mean_Bader_charges_e": {"C": -1.75, "N": -1.7, "Ta": 1.73}}}, "over_the_voids": {"solution_energy_eV": {"count": 6, "mean": {"r²SCAN": 1.97, "PBEsol": 1.53, "RPBE": 1.97}, "r²SCAN's_range": [2.78], "r²SCAN's_standard_error": 0.24, "methods'_agreement_beyond_0.05_eV": {"on_each_member's_sign": {"agree": 6, "disagree": 0}, "on_each_pair's_order": {"agree": 14, "disagree": 1}}}, "barrier_eV": {"count": 6, "mean": {"r²SCAN": 2.2, "PBEsol": 2.28, "RPBE": 1.97}, "r²SCAN's_range": [1.32], "r²SCAN's_standard_error": 0.23, "methods'_agreement_beyond_0.05_eV": {"on_each_member's_sign": {"agree": 6, "disagree": 0}, "on_each_pair's_order": {"agree": 12, "disagree": 2, "too_close_to_tell": 1}}}, "top_over_the_element_eV": {"count": 6, "mean": {"r²SCAN": 4.17, "PBEsol": 3.81, "RPBE": 3.94}, "r²SCAN's_range": [2.73, 4.93], "r²SCAN's_standard_error": 0.36, "methods'_agreement_beyond_0.05_eV": {"on_each_member's_sign": {"agree": 6, "disagree": 0}, "on_each_pair's_order": {"agree": 12, "disagree": 2, "too_close_to_tell": 1}}}}, "voids": [{"cell": 1, "solution_energy_eV": {"r²SCAN": 1.95, "PBEsol": 1.02}, "barrier_eV": {"PBEsol": 2.89, "RPBE": 2.65}, "top_over_the_element_eV": {"r²SCAN": 4.91, "PBEsol": 3.92, "RPBE": 4.58}, "end_over_start_eV": {"PBEsol": 1.87, "RPBE": 1.53}, "log10_of_the_hop's_rate_per_s": {"100 °C": {"r²SCAN": -27.1, "PBEsol": -26.2, "RPBE": -23.0, "spread": 4.1}, "400 °C": {"r²SCAN": -9.0, "PBEsol": -8.5, "RPBE": -6.7, "spread": 2.3}}, "in_r²SCAN": {"start's_distance_from_the_void_Å": 1.6, "at_the_start": {"neighbours": {"Ta": {"count": 9, "shortest_Å": 2.8, "mean_Å": 3.08}}, "charge_e": -0.69, "volume_Å³": 25.3, "moment_μB": 0.0}, "host_atoms_displaced_over_1_Å_at_the_start": {"C": 3, "N": 1, "Ta": 1}, "rise_in_the_cell's_pressure_on_insertion_GPa": 0.88, "estimated_change_at_a_relaxed_volume_eV": {"solution_energy": -0.02, "barrier": -0.15}, "at_the_top": {"neighbours": {"N": {"count": 2, "shortest_Å": 2.2, "mean_Å": 2.32}, "Ta": {"count": 9, "shortest_Å": 2.63, "mean_Å": 3.01}}, "charge_e": -0.02, "volume_Å³": 19.7, "moment_μB": 0.0}, "moving_most_across_the_top": "the guest", "at_the_end": {"neighbours": {"Ta": {"count": 7, "shortest_Å": 2.54, "mean_Å": 2.82}}, "charge_e": -0.7, "volume_Å³": 21.5, "moment_μB": 0.0}, "jump_Å": 3.53, "neighbours_left_behind": 7, "other_atoms_that_moved_over_1_Å": ["N 3.2"], "band": [[0.0, 0.0], [0.0, 0.17], [0.3, 1.12], [0.3, 1.2], [0.5, 1.24], [0.6, 1.37], [0.6, 1.86], [1.4, 2.41], [2.2, 2.99], [3.1, 2.13], [3.5, 1.66]], "other_bands'_tops_eV": ["3.19", "4.49 (unfinished)", "5.26 (unfinished)", "8.90 (unfinished)"], "moved_with_spin": false, "rise_in_the_cell's_pressure_from_start_to_top_GPa": 2.1}}, {"cell": 1, "doubts": ["Some of these results are doubtful; see the notes after them."], "barrier_eV": {"r²SCAN": 2.42, "PBEsol": 2.73, "RPBE": 2.02}, "end_over_start_eV": {"r²SCAN": 2.06, "PBEsol": 2.52, "RPBE": 1.76}, "log10_of_the_hop's_rate_per_s": {"100 °C": {"r²SCAN": -19.8, "PBEsol": -23.9, "RPBE": -14.5, "spread": 9.4}, "400 °C": {"r²SCAN": -5.0, "PBEsol": -7.3, "RPBE": -2.0, "spread": 5.3}}, "in_r²SCAN": {"start's_distance_from_the_void_Å": 1.4, "at_the_start": {"neighbours": {"Ta": {"count": 8, "shortest_Å": 2.65, "mean_Å": 2.86}}, "charge_e": -0.85, "volume_Å³": 22.3, "moment_μB": 0.0}, "host_atoms_displaced_over_1_Å_at_the_start": {"C": 2, "Ta": 3}, "rise_in_the_cell's_pressure_on_insertion_GPa": 2.17, "estimated_change_at_a_relaxed_volume_eV": {"solution_energy": -0.09, "barrier": -0.62}, "at_the_top": {"neighbours": {"Ta": {"count": 6, "shortest_Å": 2.6, "mean_Å": 2.81}}, "charge_e": -0.55, "volume_Å³": 24.2, "moment_μB": 0.0}, "moving_most_across_the_top": "the guest", "at_the_end": {"neighbours": {"Ta": {"count": 7, "shortest_Å": 2.56, "mean_Å": 2.83}}, "charge_e": -0.58, "volume_Å³": 22.6, "moment_μB": 0.0}, "jump_Å": 3.09, "neighbours_left_behind": 5, "other_atoms_that_moved_over_1_Å": ["Ta 1.5", "Ta 1.2"], "band": [[0.0, 0.0], [0.1, 0.51], [0.2, 1.23], [0.6, 1.71], [1.0, 1.79], [1.3, 2.06], [1.8, 2.37], [2.4, 2.6], [2.8, 2.52], [3.0, 2.2], [3.1, 2.0]], "moved_with_spin": false, "rise_in_the_cell's_pressure_from_start_to_top_GPa": 4.02}, "notes_on_the_results": {"doubts": ["The guest was still finding lower places when its search ended, so fewer ways out of the last were tried."]}}, {"cell": 2, "solution_energy_eV": {"r²SCAN": 2.78, "PBEsol": 2.56, "RPBE": 2.72}, "barrier_eV": {"r²SCAN": 2.15, "PBEsol": 2.51, "RPBE": 1.97}, "top_over_the_element_eV": {"r²SCAN": 4.93, "PBEsol": 5.07, "RPBE": 4.69}, "end_over_start_eV": {"r²SCAN": 1.98, "PBEsol": 2.52, "RPBE": 1.91}, "log10_of_the_hop's_rate_per_s": {"100 °C": {"r²SCAN": -16.1, "PBEsol": -21.0, "RPBE": -13.8, "spread": 7.2}, "400 °C": {"r²SCAN": -2.9, "PBEsol": -5.7, "RPBE": -1.6, "spread": 4.1}}, "in_r²SCAN": {"start's_distance_from_the_void_Å": 1.1, "at_the_start": {"neighbours": {"C": {"count": 1, "shortest_Å": 2.58, "mean_Å": 2.58}, "N": {"count": 1, "shortest_Å": 2.39, "mean_Å": 2.39}, "Ta": {"count": 9, "shortest_Å": 2.62, "mean_Å": 2.97}}, "charge_e": -0.33, "volume_Å³": 19.7, "moment_μB": 0.0, "atoms_near": "N -1.41 0.47 1.87; C 0.95 -0.22 -2.39; Ta 1.96 1.72 0.19; Ta -0.72 -1.51 -2.15; Ta -2.29 -1.28 0.96; Ta 0.63 -2.76 0.58; Ta 0.30 -0.64 2.82; Ta 2.40 -1.25 -1.06; Ta -0.67 1.51 -2.53; C -2.29 1.88 -0.95; C 1.79 0.94 2.40; N -2.67 -1.69 -1.11; Ta -0.92 3.24 -0.16; Ta -0.18 2.17 2.76; N 0.83 3.26 1.06"}, "host_atoms_displaced_over_1_Å_at_the_start": {"C": 3}, "rise_in_the_cell's_pressure_on_insertion_GPa": 3.36, "estimated_change_at_a_relaxed_volume_eV": {"solution_energy": -0.08, "barrier": -0.31}, "at_the_top": {"neighbours": {"C": {"count": 2, "shortest_Å": 2.3, "mean_Å": 2.41}, "Ta": {"count": 7, "shortest_Å": 2.6, "mean_Å": 2.93}}, "charge_e": -0.06, "volume_Å³": 19.7, "moment_μB": 0.0}, "moving_most_across_the_top": "the guest", "at_the_end": {"neighbours": {"C": {"count": 1, "shortest_Å": 2.17, "mean_Å": 2.17}, "Ta": {"count": 7, "shortest_Å": 2.65, "mean_Å": 2.86}}, "charge_e": -0.18, "volume_Å³": 20.0, "moment_μB": 0.0}, "jump_Å": 2.29, "neighbours_left_behind": 7, "other_atoms_that_moved_over_1_Å": ["C 1.2", "Ta 1.1", "C 1.0"], "band": [[0.0, 0.0], [0.0, -0.02], [0.1, 0.39], [0.1, 0.43], [0.1, 0.71], [0.3, 1.21], [0.6, 1.54], [1.1, 2.04], [1.6], [2.1, 2.19], [2.3, 2.11]], "other_bands'_tops_eV": ["2.95", "2.95", "4.08 (unfinished)", "6.86 (unfinished)"], "moved_with_spin": false, "rise_in_the_cell's_pressure_from_start_to_top_GPa": 2.46}}, {"cell": 2, "doubts": ["Some of these results are doubtful; see the notes after them."], "solution_energy_eV": {"r²SCAN": 2.38, "PBEsol": 2.28, "RPBE": 2.16}, "barrier_eV": {"r²SCAN": 2.42, "PBEsol": 2.38, "RPBE": 2.31}, "top_over_the_element_eV": {"r²SCAN": 4.8, "PBEsol": 4.67, "RPBE": 4.47}, "end_over_start_eV": {"r²SCAN": 2.26, "PBEsol": 2.3, "RPBE": 2.21}, "log10_of_the_hop's_rate_per_s": {"100 °C": {"r²SCAN": -19.8, "PBEsol": -19.3, "RPBE": -18.2, "spread": 1.6}, "400 °C": {"r²SCAN": -5.0, "PBEsol": -4.7, "RPBE": -4.1, "spread": 0.9}}, "in_r²SCAN": {"start's_distance_from_the_void_Å": 0.2, "at_the_start": {"neighbours": {"Ta": {"count": 8, "shortest_Å": 2.63, "mean_Å": 2.91}}, "charge_e": -0.47, "volume_Å³": 20.4, "moment_μB": 0.0}, "host_atoms_displaced_over_1_Å_at_the_start": {"N": 1}, "rise_in_the_cell's_pressure_on_insertion_GPa": 5.04, "estimated_change_at_a_relaxed_volume_eV": {"solution_energy": -0.26, "barrier": -0.07}, "at_the_top": {"neighbours": {"C": {"count": 1, "shortest_Å": 2.24, "mean_Å": 2.24}, "Ta": {"count": 8, "shortest_Å": 2.82, "mean_Å": 3.06}}, "charge_e": -0.18, "volume_Å³": 22.8, "moment_μB": 0.0}, "moving_most_across_the_top": "C, 3.6 Å from the guest", "at_the_end": {"neighbours": {"C": {"count": 1, "shortest_Å": 2.28, "mean_Å": 2.28}, "Ta": {"count": 8, "shortest_Å": 2.64, "mean_Å": 2.98}}, "charge_e": -0.36, "volume_Å³": 22.2, "moment_μB": 0.0}, "jump_Å": 2.0, "neighbours_left_behind": 4, "other_atoms_that_moved_over_1_Å": ["C 2.0", "Ta 1.7", "N 1.4"], "band": [[0.0, 0.0], [0.7, 0.47], [1.1, 0.54], [1.4, 0.29], [1.6, 0.7], [1.9, 1.01], [2.1, 1.84], [2.2, 2.11], [2.3, 2.47], [2.4, 2.09], [2.0, 2.18]], "band's_warnings": ["neb_end_point"], "other_bands'_tops_eV": ["4.13 (unfinished)", "4.53 (unfinished)", "5.59 (unfinished)"], "moved_with_spin": false, "rise_in_the_cell's_pressure_from_start_to_top_GPa": 0.5}, "notes_on_the_results": {"doubts": ["The motion across the top is chiefly that of other atoms, so the barrier of the hopping atom's own step may differ."]}}, {"cell": 3, "took_the_site_of_a_host_atom": "Ta", "barrier_eV": {"RPBE": 1.76}, "end_over_start_eV": {"PBEsol": 1.54, "RPBE": 1.36}, "log10_of_the_hop's_rate_per_s": {"100 °C": {"r²SCAN": -13.1, "PBEsol": -13.1, "RPBE": -10.9, "spread": 2.2}, "400 °C": {"r²SCAN": -1.3, "PBEsol": -1.3, "RPBE": 0.0, "spread": 1.3}}, "host_settled_in_another_run_by_eV": {"r²SCAN": 0.38}, "in_r²SCAN": {"start's_distance_from_the_void_Å": 2.2, "at_the_start": {"neighbours": {"C": {"count": 1, "shortest_Å": 2.44, "mean_Å": 2.44}, "N": {"count": 1, "shortest_Å": 2.4, "mean_Å": 2.4}, "Ta": {"count": 8, "shortest_Å": 2.74, "mean_Å": 3.07}}, "charge_e": 0.11, "volume_Å³": 21.6, "moment_μB": 0.0, "atoms_near": "N 2.24 0.06 0.86; C -1.67 -0.04 1.78; Ta -1.30 1.77 -1.64; Ta -1.28 -2.33 1.07; Ta 0.02 1.20 2.69; N 2.34 0.39 -1.81; Ta -2.93 -0.47 -0.44; Ta 1.66 -1.54 2.05; N 1.22 -2.18 -1.98; Ta 2.81 -1.41 -0.72; Ta 0.99 -0.41 -3.12; C -2.35 0.01 -2.41; Ta -2.58 1.92 1.32; C 1.45 2.59 1.88; Ta 3.32 1.36 -0.22"}, "host_atoms_displaced_over_1_Å_at_the_start": {"N": 2, "Ta": 1}, "rise_in_the_cell's_pressure_on_insertion_GPa": 2.32, "estimated_change_at_a_relaxed_volume_eV": {"solution_energy": -0.09, "barrier": -0.08}, "at_the_top": {"neighbours": {"C": {"count": 2, "shortest_Å": 2.35, "mean_Å": 2.4}, "N": {"count": 1, "shortest_Å": 2.31, "mean_Å": 2.31}, "Ta": {"count": 8, "shortest_Å": 2.69, "mean_Å": 3.0}}, "charge_e": 0.46, "volume_Å³": 18.4, "moment_μB": 0.0, "atoms_near": "N 2.10 -0.85 -0.47; C -1.66 1.31 -1.00; C -0.35 -2.30 0.74; Ta -2.32 0.85 1.06; Ta 1.96 0.91 -1.64; Ta -0.51 -1.06 2.56; C -0.55 -1.33 -2.66; Ta -2.43 -0.51 -1.81; Ta -0.11 -2.76 -1.35; Ta -0.46 3.04 -0.18; N 2.56 1.91 -0.04; Ta 1.81 -2.52 0.87; Ta -0.66 1.58 -2.85; C -0.83 1.13 3.05; Ta 3.52 0.02 0.72; Ta -2.55 -2.47 0.55"}, "moving_most_across_the_top": "C, 3.0 Å from the guest", "at_the_end": {"neighbours": {"C": {"count": 2, "shortest_Å": 2.32, "mean_Å": 2.34}, "N": {"count": 1}, "Ta": {"count": 9, "shortest_Å": 2.7, "mean_Å": 3.01}}, "charge_e": 0.24, "volume_Å³": 19.3, "moment_μB": 0.0}, "jump_Å": 2.26, "neighbours_left_behind": 6, "other_atoms_that_moved_over_1_Å": ["C 1.6"], "band": [[0.0, 0.0], [0.2, 0.09], [0.4, 0.22], [0.8, 0.51], [1.2, 0.9], [1.7, 1.3], [1.9, 1.66], [2.1, 1.89], [2.2, 1.66], [2.2, 1.47], [2.3, 1.38]], "proposed_paths_that_gave_no_band": 1, "moved_with_spin": false, "rise_in_the_cell's_pressure_from_start_to_top_GPa": 0.82}}, {"cell": 3, "took_the_site_of_a_host_atom": "N", "doubts": ["Some of these results are doubtful; see the notes after them."], "solution_energy_eV": {"r²SCAN": 1.4, "PBEsol": 1.14, "RPBE": 1.54}, "barrier_eV": {"r²SCAN": 1.32, "PBEsol": 1.25, "RPBE": 1.08}, "top_over_the_element_eV": {"r²SCAN": 2.73, "PBEsol": 2.38, "RPBE": 2.62}, "end_over_start_eV": {"r²SCAN": 1.01, "PBEsol": 1.07, "RPBE": 0.76}, "log10_of_the_hop's_rate_per_s": {"100 °C": {"r²SCAN": -5.0, "PBEsol": -3.9, "RPBE": -1.8, "spread": 3.2}, "400 °C": {"r²SCAN": 3.2, "PBEsol": 3.8, "RPBE": 5.0, "spread": 1.8}}, "host_settled_by_eV": {"r²SCAN": 0.42}, "in_r²SCAN": {"start's_distance_from_the_void_Å": 1.6, "at_the_start": {"neighbours": {"N": {"count": 1, "shortest_Å": 2.28, "mean_Å": 2.28}, "Ta": {"count": 6, "shortest_Å": 2.65, "mean_Å": 2.78}}, "charge_e": -0.3, "volume_Å³": 21.0, "moment_μB": 0.0, "atoms_near": "N -1.92 0.47 1.14; Ta 2.10 1.49 -0.63; Ta -2.34 -1.36 0.11; Ta 0.66 -2.49 -0.97; Ta -0.82 0.04 -2.70; Ta 0.02 1.67 2.29; C 0.46 2.14 -1.81; Ta 1.89 -1.34 1.78; N 0.45 -2.85 1.17; N 1.73 2.60 1.16; C 3.31 0.04 0.70; N -1.34 -3.17 -0.64; C -2.81 -0.57 -2.10; N -0.35 -1.99 -2.93; Ta 0.22 3.58 0.14"}, "host_atoms_displaced_over_1_Å_at_the_start": {"N": 4}, "rise_in_the_cell's_pressure_on_insertion_GPa": 3.06, "estimated_change_at_a_relaxed_volume_eV": {"solution_energy": -0.14, "barrier": -0.14}, "at_the_top": {"neighbours": {"N": {"count": 1, "shortest_Å": 2.41, "mean_Å": 2.41}, "Ta": {"count": 7, "shortest_Å": 2.66, "mean_Å": 2.89}}, "charge_e": -0.51, "volume_Å³": 22.8, "moment_μB": 0.0}, "moving_most_across_the_top": "N, 3.2 Å from the guest", "at_the_end": {"neighbours": {"N": {"count": 1, "shortest_Å": 2.37, "mean_Å": 2.37}, "Ta": {"count": 10, "shortest_Å": 2.68, "mean_Å": 3.04}}, "charge_e": -0.43, "volume_Å³": 20.5, "moment_μB": 0.0}, "jump_Å": 3.16, "neighbours_left_behind": 3, "other_atoms_that_moved_over_1_Å": ["C 1.6", "N 1.2"], "band": [[0.0, 0.0], [0.1, 0.13], [0.3, 0.33], [0.5, 1.25], [0.7, 0.67], [0.4, 0.51], [0.7, 0.68], [1.5, 1.03], [2.7, 0.86], [3.0, 0.3], [3.2, 1.0]], "band's_warnings": ["neb_end_point"], "other_bands'_tops_eV": ["1.35", "3.63 (unfinished)"], "moved_with_spin": false, "rise_in_the_cell's_pressure_from_start_to_top_GPa": 1.15}, "notes_on_the_results": {"doubts": ["The host settled by 0.4 eV around this guest, so its cell is no longer quite the one that other guests met."]}}], "run_times": ["a search for paths on the learned potential PET-MAD-S 1.6 (113 atoms): 6,247 s on 16 vCPUs (AMD EPYC).", "r²SCAN relaxations and elastic bands in our DFT code, for a guest in a void, 12 runs (113 atoms): 573 to 3,993 s each on 16 vCPUs (AMD EPYC 9755, Intel Xeon, Intel Xeon 6975P-C).", "searches for saddles and their ends with a learned potential, and not DFT, 12 runs (113 atoms): 9 to 116 s each on one shared H100.", "r²SCAN relaxations and elastic bands in our DFT code, for a guest in a void, 12 runs (113 atoms): 31 to 196 s each on one H100.", "a search for paths on the learned potential PET-MAD-S 1.6, 7 runs (113 atoms): 1,072 to 3,506 s each on 4 vCPUs (AMD EPYC, Intel Xeon).", "searches for lower electronic states, and single points in r²SCAN, PBEsol and RPBE, in our DFT code, 8 runs (112 to 113 atoms): 38 to 135 s each on one H100.", "searches for lower electronic states, and single points in r²SCAN, PBEsol and RPBE, in our DFT code (113 atoms): 6,507 s on 16 vCPUs (AMD EPYC 9755).", "r²SCAN relaxation of an element's crystal in our DFT code (2 atoms): 33 s on 8 vCPUs (AMD EPYC).", "PBEsol relaxation of an element's crystal in our DFT code (2 atoms): 26 s on 8 vCPUs (AMD EPYC).", "RPBE relaxation of an element's crystal in our DFT code (2 atoms): 28 s on 8 vCPUs (AMD EPYC).", "searches for lower electronic states, and single points in r²SCAN, PBEsol and RPBE, in our DFT code, 2 runs (112 atoms): 37 to 47 s each on one H200."]}